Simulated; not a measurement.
{"formula": "Ca2BiO2(AsO4)", "space_group": "Cmc2_1", "property": "point defect", "of": {"defect": "Mo on As's site"}, "method": {"name": "HSE06 supercell at one k-point, with the atoms held where r²SCAN left them after a search in PBEsol, and corrected for its size", "program": "VASP 6.6.1, with our DFT code for the band gap and the permittivities, and pydefect 0.10.1 for the correction", "known_error": "Twenty donors' levels were 0.13 eV from measured ones on average, but the eight deeper than 0.1 eV were 0.3 off and the worst 1.2."}, "notes": ["Charges from +2 to −1 were calculated, in a supercell of 80 atoms whose images lie 10.5 Å apart. There, at one mean-value k-point, away from Γ, VASP relaxed 13 defect structures with PBEsol, and then, with r²SCAN, the best at each charge that the defect held. A relaxation stops, often at its first step in the second functional, once it is predicted to gain under 4 meV more in the first or 8 meV in the second, and that gain is counted. One that runs out of steps may have up to 50 meV left. The size correction (after Kumagai and Oba) uses a static permittivity of 9.8 to 14.9 by axis.", "Where Mo has a partly filled d or f shell, its levels are less sure, since its structures and spins come from semilocal functionals, and a hybrid too can misplace such a shell.", "Only the nearest neighbours are listed, so longer bonds may be left out.", "The remaining notes are on the crystal's structure and ground state.", "With spin–orbit coupling a gap in r²SCAN is usually too narrow, so it needn't be nearer the real one than the gap without."], "caution": "Some of these results are doubtful; see the notes after them.", "values": {"host_band_gap_eV": 4.53, "stable_charges": [1, 0, -1], "transition_levels": [{"charges": "+1/0", "above_valence_band_eV": 2.97, "below_conduction_band_eV": 1.56}, {"charges": "0/-1", "above_valence_band_eV": 3.86, "below_conduction_band_eV": 0.66}]}, "structure": {"cell": {"a": 8.872, "b": 11.927, "c": 5.553}, "sites": [["Ca", "8b", 0.1973, 0.1061, 0], ["Bi", "4a", 0, 0.4099, 0.0096], ["As", "4a", 0, 0.1821, 0.4561], ["O", "4a", 0, 0.0522, 0.3276], ["O", "4a", 0, 0.1823, 0.7599], ["O", "8b", 0.1523, 0.4977, 0.7498], ["O", "8b", 0.1566, 0.2447, 0.344]], "relaxed_in": "r²SCAN", "starting_structure": "a measured one from the Crystallography Open Database"}, "ground_state": {"method": "r²SCAN", "program": "our DFT code", "energy_above_hull_meV_per_atom": 0, "magnetic_order": "none"}, "notes_on_the_results": {"notes": ["VASP then ran HSE06 on three of the defect's structures and on the perfect cell, with the atoms held. Those are the states that were stable in r²SCAN or might become so, with any other spin that lay lowest in PBEsol but that neither of the two could hold, and the hybrid hasn't tested any other charge. The valence-band top is the perfect cell's highest level, moved by r²SCAN's step from its k-point to the true top, and the gap of 4.5 eV is HSE06's by our DFT code. These values leave out spin–orbit coupling, which narrows the ground state's gap by 0.35 eV.", "As the Fermi level rises through the gap, the defect's charge goes from +1 to 0, then −1. (+1/0) lies 2.97 eV above the valence-band top and 1.56 eV below the conduction-band bottom. (0/−1) lies 3.86 eV above the valence-band top and 0.66 eV below the conduction-band bottom.", "Counting from the valence-band top, the study from r²SCAN's energies, in the same gap, has (+1/0) at 2.99 eV; (0/−1) at 3.75 eV.", "At a charge of +1, it has 4 O at 1.77 Å, where As had 4 O at 1.70 Å. At a charge of 0, with one unpaired electron and 82% of the atoms' spin on one Mo, it has 4 O at 1.83 Å, where As had 4 O at 1.70 Å. At a charge of −1, it has 4 O at 1.87 Å, where As had 4 O at 1.70 Å.", "At a charge of +1, HSE06 leaves a force of 0.9 eV/Å, net of any in the perfect cell, on an atom, so that state might gain up to some tenths of an eV by relaxing.", "In the study in r²SCAN, the last electron at a charge of −1 is bound hardly more deeply, if at all, than one that traps itself in the perfect crystal, which gains 0.82 eV with its self-interaction avoided. So it may belong or pass to the host, and that charge may not be stable. In such a compound of Bi, HSE06's gap may be too wide as well as too narrow, and the levels' depths err with it.", "The remaining notes are on the crystal's structure and ground state.", "Without spin–orbit coupling, a wide gap in r²SCAN of an oxide of Bi is typically within about 10% of the measured edge of absorption."]}, "run_times": {"this_property": ["Our DFT code, r²SCAN single point (20 atoms, 36 k-points): 14 s on 4 vCPUs (AMD EPYC).", "Our DFT code, HSE06 single point with band energies (20 atoms, 36 k-points, bands at 2 k-points): 82 s on 16 vCPUs (AMD EPYC).", "Our DFT code, r²SCAN single point with band energies (20 atoms, 64 k-points, bands at 4 k-points): 23 s on 4 vCPUs (AMD EPYC).", "Our DFT code, r²SCAN DFPT Γ-point phonons, permittivity and Born charges with their ground state (20 atoms, 36 k-points, further k-points of its own for the field's response): 98 s on 4 vCPUs (AMD EPYC 9R45).", "pydefect, finite-size charge corrections, 14 runs: 2 to 3 s each on 4 vCPUs, summing to 29 s.", "Its runs, timed or not, include those on the perfect crystal, and the semilocal search for the defect's structures."]}}